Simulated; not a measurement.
{"material": "BaSnO₃/KNbO₃ on LaScO₃(001)", "family": "junctions of perovskite oxides", "design": {"substrate": "LaScO3", "face": "001", "first": "BaSnO3", "second": "KNbO3"}, "junction": "BaSnO₃/KNbO₃ on LaScO₃(001)", "structure": "perovskite", "substrate": "LaScO₃", "face": "(001)", "method": {"program": "dft", "version": "0.2.0 for most permittivities and relaxations of superlattices", "settings": "PAW at 520 eV. Each layer is relaxed in r²SCAN as a strained bulk crystal. Its band edges are those of a dielectric-dependent hybrid, which is PBE0 with its share of exact exchange set once to the inverse of the layer's electronic permittivity in r²SCAN. r²SCAN adds the shifts from a finer k-mesh and from spin–orbit coupling. The potentials at the atoms of an r²SCAN superlattice line up the two layers, whose middles are held while the interfaces relax, and the barriers are the mean of its two interfaces'."}, "check_against_measurements": {"summary": "The barrier for holes was compared with five measured junctions (Schafranek et al., 2011; Treske et al., 2015; Baniecki et al., 2017; Kim et al., 2019; Hoffmann et al., 2026), which are too few for a verdict. Two of the five are photoemission values that their authors think 0.3 and 0.4 eV too small, and two more junctions were left out since laboratories disagree. Its mean error was 0.58 eV in a value, more than the measured values' mean size of 0.34 eV, and 0.43 eV in a change between two junctions, which beats predicting no change (0.73 eV) only through one of the five. Two barriers calculated as 1.1 eV were measured as 0.16 and 0.30 eV, and one calculated as −0.54 eV as 0.15 eV. HSE06, which hadn't been chosen beforehand, did better on the same five, with 0.37 eV in a value and 0.16 eV in a change. The barrier for electrons did worse than predicting no change, with a mean error of 1.2 eV on six junctions, whose values were derived from valence offsets and gaps, or from tunnelling fits that their authors call underestimates (Kim et al., 2017 and 2019; Cho et al., 2021). Alloys and the gaps are unchecked.", "properties": {"barrier for holes": {"bar": "missed, with too few cases, an error in a change of 0.43 eV, against a bar of 0.35 and 0.73 for predicting no change, and an error in a value of 0.58 eV, against a bar of 0.17", "least_change_taken_as_resolved": "0.75 eV"}}, "failed": {"barrier for electrons": "an error in a change of 0.83 eV, against a bar of 0.13 and 0.27 for predicting no change"}}, "warnings": "An alloy is one small ordered cell, the interfaces are undoped, and the atoms don't vibrate. Whether a layer could be grown, or would relax its strain, separate or take another structure, is untested. Each bulk layer keeps a centre of inversion, so a ferroelectric is calculated unpolarised. The superlattice's free planes can polarise. In five junctions with a titanate, barring their moves in the plane changed the r²SCAN line-up by up to 0.05 eV. Relaxed in the DFT code's r²SCAN, eleven alloys' lattice constants lay from 0.1% below to 0.8% above the interpolated ones, so an alloy's strains can be out by that much. Two B cations in equal amounts are in rock-salt order, whose gap may be far from a random alloy's. The layers share an AO plane at one interface and a BO₂ plane at the other, and the barriers are the mean of the two. Those planes leave no charge even where the cations' valences differ, so any electron gas is left out.", "definitions": "The barrier for electrons is the second layer's conduction edge less the first's, and that for holes is the first's valence edge less the second's. Of the four methods, the last is the result, and the only one that the check against measurements speaks of. The substrate only sets the lattice in the plane. Strain is positive under tension, against a lattice that in an alloy is interpolated linearly between calculated ones.", "barriers_from_the_first_layer_into_the_second_eV": {"r²SCAN": {"electrons": 0.071, "holes": -0.1}, "HSE06": {"electrons": 0.121, "holes": -0.249}, "dielectric-dependent hybrid": {"electrons": 0.003, "holes": -0.607}, "that hybrid with spin–orbit coupling": {"electrons": -0.038, "holes": -0.608}}, "calculated_alignment": "between straddling and staggered, as one barrier is under 0.1 eV", "layers": [{"material": "BaSnO₃", "is_an_ordered_model_of_an_alloy": false, "strains_along_the_cell_vectors_in_the_plane_percent": [-1.87, -1.87], "principal_strains_in_the_plane_percent": [-1.87, -1.87], "strain_along_the_growth_percent": 1.25, "mean_bonds_A": {"Sn–O": 2.048}, "mean_B_O_B_angles_degrees": {"in the plane": 179.6, "across the plane": 179.9}, "electronic_permittivity_r2scan": 4.26, "share_of_exact_exchange": 0.235, "orbitals_of_the_edges_r2scan": {"valence": {"O 2p": 1.0}, "conduction": {"O 2s": 0.27, "Sn 5s": 0.679, "Ba 5s": 0.007, "Ba 6s": 0.043}}, "gap_eV": {"r²SCAN": 1.886, "HSE06": 2.855, "dielectric-dependent hybrid": 3.425, "that hybrid with spin–orbit coupling": 3.431}, "structure_before_relaxing_A": {"symbols": ["O", "O", "O", "O", "O", "O", "O", "O", "O", "O", "O", "O", "Sn", "Sn", "Sn", "Sn", "Ba", "Ba", "Ba", "Ba"], "cell": [[5.733, 0.0, 0.0], [0.0, 5.733, 0.0], [0.0, 0.0, 8.355895]], "positions": [[1.289925, 1.576575, -0.208893], [4.156425, 1.289925, 0.208893], [1.576575, 4.443075, -0.208893], [4.443075, 4.156425, 0.208893], [0.286656, 0.0, 2.088974], [2.579844, 2.8665, 2.088974], [1.289925, 1.576575, 4.386841], [4.156425, 1.289925, 3.969054], [1.576575, 4.443075, 4.386841], [4.443075, 4.156425, 3.969054], [-0.286656, 0.0, 6.266921], [3.153156, 2.8665, 6.266921], [0.0, 0.0, 0.0], [2.8665, 2.8665, 0.0], [0.0, 0.0, 4.177947], [2.8665, 2.8665, 4.177947], [2.8665, 0.0, 2.088974], [0.0, 2.8665, 2.088974], [2.8665, 0.0, 6.266921], [0.0, 2.8665, 6.266921]]}, "structure_after_relaxing_A": {"symbols": ["O", "O", "O", "O", "O", "O", "O", "O", "O", "O", "O", "O", "Sn", "Sn", "Sn", "Sn", "Ba", "Ba", "Ba", "Ba"], "cell": [[5.733, 0.0, 0.0], [0.0, 5.733, 0.0], [0.0, 0.0, 8.364863]], "positions": [[1.428089, 1.438419, 8.362634], [4.294589, 1.428081, 0.002229], [1.438411, 4.304919, 8.362634], [4.304911, 4.294581, 0.002229], [0.002703, 1.4e-05, 2.091216], [2.863797, 2.866514, 2.091216], [1.428089, 1.438419, 4.18466], [4.294589, 1.428081, 4.180202], [1.438411, 4.304919, 4.18466], [4.304911, 4.294581, 4.180202], [5.730297, -1.4e-05, 6.273647], [2.869203, 2.866486, 6.273647], [0.0, 0.0, -0.0], [2.8665, 2.8665, -0.0], [0.0, 0.0, 4.182431], [2.8665, 2.8665, 4.182431], [2.866729, 6.8e-05, 2.091216], [-0.000229, 2.866568, 2.091216], [2.866271, -6.8e-05, 6.273647], [0.000229, 2.866432, 6.273647]]}}, {"material": "KNbO₃", "is_an_ordered_model_of_an_alloy": false, "strains_along_the_cell_vectors_in_the_plane_percent": [1.43, 1.43], "principal_strains_in_the_plane_percent": [1.43, 1.43], "strain_along_the_growth_percent": -0.52, "mean_bonds_A": {"Nb–O": 2.014}, "mean_B_O_B_angles_degrees": {"in the plane": 180.0, "across the plane": 180.0}, "electronic_permittivity_r2scan": 5.81, "share_of_exact_exchange": 0.172, "orbitals_of_the_edges_r2scan": {"valence": {"O 2p": 1.0}, "conduction": {"Nb 4d": 1.0}}, "gap_eV": {"r²SCAN": 1.857, "HSE06": 2.728, "dielectric-dependent hybrid": 2.822, "that hybrid with spin–orbit coupling": 2.785}, "structure_before_relaxing_A": {"symbols": ["O", "O", "O", "O", "O", "O", "O", "O", "O", "O", "O", "O", "Nb", "Nb", "Nb", "Nb", "K", "K", "K", "K"], "cell": [[5.733, 0.0, 0.0], [0.0, 5.733, 0.0], [0.0, 0.0, 7.924057]], "positions": [[1.289925, 1.576575, -0.19813], [4.156425, 1.289925, 0.19813], [1.576575, 4.443075, -0.19813], [4.443075, 4.156425, 0.19813], [0.286609, 0.0, 1.981014], [2.579891, 2.8665, 1.981014], [1.289925, 1.576575, 4.160158], [4.156425, 1.289925, 3.763899], [1.576575, 4.443075, 4.160158], [4.443075, 4.156425, 3.763899], [-0.286609, 0.0, 5.943043], [3.153109, 2.8665, 5.943043], [0.0, 0.0, 0.0], [2.8665, 2.8665, 0.0], [0.0, 0.0, 3.962029], [2.8665, 2.8665, 3.962029], [2.8665, 0.0, 1.981014], [0.0, 2.8665, 1.981014], [2.8665, 0.0, 5.943043], [0.0, 2.8665, 5.943043]]}, "structure_after_relaxing_A": {"symbols": ["O", "O", "O", "O", "O", "O", "O", "O", "O", "O", "O", "O", "Nb", "Nb", "Nb", "Nb", "K", "K", "K", "K"], "cell": [[5.733, 0.0, 0.0], [0.0, 5.733, 0.0], [0.0, 0.0, 7.950226]], "positions": [[1.433238, 1.433248, 7.949945], [4.299738, 1.433252, 0.000281], [1.433262, 4.299748, 7.949945], [4.299762, 4.299752, 0.000281], [0.000409, -3e-06, 1.987557], [2.866091, 2.866497, 1.987557], [1.433238, 1.433248, 3.975394], [4.299738, 1.433252, 3.974832], [1.433262, 4.299748, 3.975394], [4.299762, 4.299752, 3.974832], [5.732591, 3e-06, 5.96267], [2.866909, 2.866503, 5.96267], [-0.0, -0.0, 0.0], [2.8665, 2.8665, 0.0], [-0.0, 0.0, 3.975113], [2.8665, 2.8665, 3.975113], [2.866489, -2e-06, 1.987557], [1.1e-05, 2.866498, 1.987557], [2.866511, 2e-06, 5.96267], [-1.1e-05, 2.866502, 5.96267]]}}], "superlattice": {"thicknesses_A": {"BaSnO₃": 23.0, "KNbO₃": 25.8}, "atoms_held": [1, 3, 6, 8, 11, 14, 17, 20, 23, 26, 29, 31, 34, 36, 39, 42, 45, 48, 51, 53, 56, 59, 63, 66, 70, 73, 76, 79, 82, 85, 89, 92, 95, 98, 102, 105, 108, 111, 115, 118], "structure_before_relaxing_A": {"symbols": ["O", "O", "O", "O", "O", "O", "O", "O", "O", "O", "O", "O", "O", "O", "O", "O", "O", "O", "O", "O", "O", "O", "O", "O", "O", "O", "O", "O", "O", "O", "O", "O", "O", "Sn", "Sn", "Sn", "Sn", "Sn", "Sn", "Sn", "Sn", "Sn", "Sn", "Sn", "Ba", "Ba", "Ba", "Ba", "Ba", "Ba", "Ba", "Ba", "Ba", "Ba", "Ba", "O", "O", "O", "O", "O", "O", "O", "O", "O", "O", "O", "O", "O", "O", "O", "O", "O", "O", "O", "O", "O", "O", "O", "O", "O", "O", "O", "O", "O", "O", "O", "O", "O", "O", "O", "O", "O", "O", "O", "Nb", "Nb", "Nb", "Nb", "Nb", "Nb", "Nb", "Nb", "Nb", "Nb", "Nb", "Nb", "Nb", "K", "K", "K", "K", "K", "K", "K", "K", "K", "K", "K", "K", "K"], "cell": [[5.733, 0.0, 0.0], [0.0, 5.733, 0.0], [0.0, 0.0, 48.841608]], "positions": [[1.428089, 1.438419, 48.839379], [1.428089, 1.438419, 8.362634], [1.428089, 1.438419, 16.727497], [4.294589, 1.428081, 8.367092], [4.294589, 1.428081, 16.731955], [1.438411, 4.304919, 48.839379], [1.438411, 4.304919, 8.362634], [1.438411, 4.304919, 16.727497], [4.304911, 4.294581, 8.367092], [4.304911, 4.294581, 16.731955], [0.002703, 1.4e-05, 2.091216], [0.002703, 1.4e-05, 10.456079], [0.002703, 1.4e-05, 18.820942], [2.863797, 2.866514, 2.091216], [2.863797, 2.866514, 10.456079], [2.863797, 2.866514, 18.820942], [1.428089, 1.438419, 4.18466], [1.428089, 1.438419, 12.549523], [1.428089, 1.438419, 20.914386], [4.294589, 1.428081, 4.180202], [4.294589, 1.428081, 12.545065], [4.294589, 1.428081, 20.909928], [1.438411, 4.304919, 4.18466], [1.438411, 4.304919, 12.549523], [1.438411, 4.304919, 20.914386], [4.304911, 4.294581, 4.180202], [4.304911, 4.294581, 12.545065], [4.304911, 4.294581, 20.909928], [5.730297, 5.732986, 6.273647], [5.730297, 5.732986, 14.63851], [2.869203, 2.866486, 6.273647], [2.869203, 2.866486, 14.63851], [2.869203, 2.866486, 23.003373], [-0.0, -0.0, 0.0], [-0.0, -0.0, 8.364863], [-0.0, -0.0, 16.729726], [2.8665, 2.8665, 8.364863], [2.8665, 2.8665, 16.729726], [-0.0, -0.0, 4.182431], [-0.0, -0.0, 12.547294], [-0.0, -0.0, 20.912157], [2.8665, 2.8665, 4.182431], [2.8665, 2.8665, 12.547294], [2.8665, 2.8665, 20.912157], [2.866729, 6.8e-05, 2.091216], [2.866729, 6.8e-05, 10.456079], [2.866729, 6.8e-05, 18.820942], [5.732771, 2.866568, 2.091216], [5.732771, 2.866568, 10.456079], [5.732771, 2.866568, 18.820942], [2.866271, 5.732932, 6.273647], [2.866271, 5.732932, 14.63851], [0.000229, 2.866432, 6.273647], [0.000229, 2.866432, 14.63851], [0.000229, 2.866432, 23.003373], [1.433238, 1.433248, 24.990649], [1.433238, 1.433248, 32.940875], [1.433238, 1.433248, 40.891101], [4.299738, 1.433252, 24.991211], [4.299738, 1.433252, 32.941437], [4.299738, 1.433252, 40.891663], [4.299738, 1.433252, 0.000281], [1.433262, 4.299748, 24.990649], [1.433262, 4.299748, 32.940875], [1.433262, 4.299748, 40.891101], [4.299762, 4.299752, 24.991211], [4.299762, 4.299752, 32.941437], [4.299762, 4.299752, 40.891663], [4.299762, 4.299752, 0.000281], [0.000409, 5.732997, 26.978487], [0.000409, 5.732997, 34.928713], [0.000409, 5.732997, 42.878939], [2.866091, 2.866497, 26.978487], [2.866091, 2.866497, 34.928713], [2.866091, 2.866497, 42.878939], [1.433238, 1.433248, 28.966324], [1.433238, 1.433248, 36.91655], [1.433238, 1.433248, 44.866776], [4.299738, 1.433252, 28.965762], [4.299738, 1.433252, 36.915988], [4.299738, 1.433252, 44.866214], [1.433262, 4.299748, 28.966324], [1.433262, 4.299748, 36.91655], [1.433262, 4.299748, 44.866776], [4.299762, 4.299752, 28.965762], [4.299762, 4.299752, 36.915988], [4.299762, 4.299752, 44.866214], [5.732591, 3e-06, 23.003374], [5.732591, 3e-06, 30.9536], [5.732591, 3e-06, 38.903826], [5.732591, 3e-06, 46.854052], [2.866909, 2.866503, 30.9536], [2.866909, 2.866503, 38.903826], [2.866909, 2.866503, 46.854052], [-0.0, -0.0, 24.99093], [-0.0, -0.0, 32.941156], [-0.0, -0.0, 40.891382], [2.8665, 2.8665, 24.99093], [2.8665, 2.8665, 32.941156], [2.8665, 2.8665, 40.891382], [2.8665, 2.8665, -0.0], [-0.0, -0.0, 28.966043], [-0.0, -0.0, 36.916269], [-0.0, -0.0, 44.866495], [2.8665, 2.8665, 28.966043], [2.8665, 2.8665, 36.916269], [2.8665, 2.8665, 44.866495], [2.866489, 5.732998, 26.978487], [2.866489, 5.732998, 34.928713], [2.866489, 5.732998, 42.878939], [1.1e-05, 2.866498, 26.978487], [1.1e-05, 2.866498, 34.928713], [1.1e-05, 2.866498, 42.878939], [2.866511, 2e-06, 23.003374], [2.866511, 2e-06, 30.9536], [2.866511, 2e-06, 38.903826], [2.866511, 2e-06, 46.854052], [5.732989, 2.866502, 30.9536], [5.732989, 2.866502, 38.903826], [5.732989, 2.866502, 46.854052]]}, "structure_after_relaxing_A": {"symbols": ["O", "O", "O", "O", "O", "O", "O", "O", "O", "O", "O", "O", "O", "O", "O", "O", "O", "O", "O", "O", "O", "O", "O", "O", "O", "O", "O", "O", "O", "O", "O", "O", "O", "Sn", "Sn", "Sn", "Sn", "Sn", "Sn", "Sn", "Sn", "Sn", "Sn", "Sn", "Ba", "Ba", "Ba", "Ba", "Ba", "Ba", "Ba", "Ba", "Ba", "Ba", "Ba", "O", "O", "O", "O", "O", "O", "O", "O", "O", "O", "O", "O", "O", "O", "O", "O", "O", "O", "O", "O", "O", "O", "O", "O", "O", "O", "O", "O", "O", "O", "O", "O", "O", "O", "O", "O", "O", "O", "O", "Nb", "Nb", "Nb", "Nb", "Nb", "Nb", "Nb", "Nb", "Nb", "Nb", "Nb", "Nb", "Nb", "K", "K", "K", "K", "K", "K", "K", "K", "K", "K", "K", "K", "K"], "cell": [[5.733, 0.0, 0.0], [0.0, 5.733, 0.0], [0.0, 0.0, 48.841608]], "positions": [[1.466137, 1.46197, 48.931327], [1.428089, 1.438419, 8.362634], [1.430465, 1.435716, 16.724313], [4.294589, 1.428081, 8.367092], [4.295099, 1.429273, 16.727395], [1.463166, 4.265722, 48.929906], [1.438411, 4.304919, 8.362634], [1.436786, 4.303943, 16.725006], [4.304911, 4.294581, 8.367092], [4.30194, 4.29722, 16.727753], [0.001216, -0.001498, 2.097618], [0.002703, 1.4e-05, 10.456079], [-0.000198, 0.000968, 18.819504], [2.865568, 2.866703, 2.07847], [2.863797, 2.866514, 10.456079], [2.86457, 2.866861, 18.819862], [1.430192, 1.435815, 4.182651], [1.428089, 1.438419, 12.549523], [1.409272, 1.456024, 20.907551], [4.296364, 1.429859, 4.180587], [4.294589, 1.428081, 12.545065], [4.312562, 1.448675, 20.90649], [1.435876, 4.301729, 4.182943], [1.438411, 4.304919, 12.549523], [1.412183, 4.281668, 20.906975], [4.302013, 4.296341, 4.181014], [4.304911, 4.294581, 12.545065], [4.316395, 4.282237, 20.905712], [5.731305, 5.732747, 6.273922], [5.730297, 5.732986, 14.63851], [2.868405, 2.865728, 6.273014], [2.869203, 2.866486, 14.63851], [2.886734, 2.86967, 23.039144], [-2.4e-05, -0.004244, 0.016279], [0.0, 0.0, 8.364863], [-0.000595, 0.000272, 16.730555], [2.8665, 2.8665, 8.364863], [2.866066, 2.866699, 16.730708], [-0.000314, -0.000564, 4.188658], [0.0, 0.0, 12.547294], [-0.001478, 0.00084, 20.906838], [2.866431, 2.865839, 4.183648], [2.8665, 2.8665, 12.547294], [2.861952, 2.867433, 20.907625], [2.866283, -0.002569, 2.105195], [2.866729, 6.8e-05, 10.456079], [2.865846, 0.000586, 18.839091], [5.733022, 2.865572, 2.105347], [5.732771, 2.866568, 10.456079], [5.731481, 2.867216, 18.813843], [2.866171, 5.732837, 6.279033], [2.866271, 5.732932, 14.63851], [3.6e-05, 2.866199, 6.279177], [0.000229, 2.866432, 14.63851], [-0.036339, 2.865906, 22.896268], [1.459962, 1.455945, 24.991624], [1.433238, 1.433248, 32.940875], [1.420321, 1.393333, 40.89324], [4.345837, 1.433104, 24.990213], [4.299738, 1.433252, 32.941437], [4.312841, 1.393448, 40.893669], [4.266703, 1.462153, 0.090279], [1.453148, 4.273357, 24.989798], [1.433262, 4.299748, 32.940875], [1.449934, 4.256033, 40.893292], [4.35144, 4.297783, 24.993351], [4.299762, 4.299752, 32.941437], [4.28324, 4.256, 40.893658], [4.269496, 4.265905, 0.088947], [0.018852, 5.75559, 26.981536], [0.000409, 5.732997, 34.928713], [0.000215, 5.729, 42.877849], [2.88889, 2.88894, 26.981662], [2.866091, 2.866497, 34.928713], [2.866403, 2.85918, 42.882612], [1.452617, 1.467825, 28.96697], [1.433238, 1.433248, 36.91655], [1.454342, 1.469109, 44.867316], [4.280879, 1.463152, 28.97016], [4.299738, 1.433252, 36.915988], [4.279034, 1.469326, 44.867033], [1.414637, 4.330335, 28.968542], [1.433262, 4.299748, 36.91655], [1.42158, 4.325111, 44.865462], [4.318267, 4.334752, 28.967411], [4.299762, 4.299752, 36.915988], [4.310976, 4.325558, 44.865221], [5.752003, 0.002228, 23.040116], [5.735532, 0.021347, 30.953715], [5.732591, 3e-06, 38.903826], [5.73282, 0.021306, 46.819861], [2.869157, 2.888305, 30.953751], [2.866909, 2.866503, 38.903826], [2.866543, 2.880159, 46.879824], [-0.141457, -0.005225, 24.989506], [0.0, 0.0, 32.941156], [0.000182, 0.158783, 40.908992], [2.727609, 2.860895, 24.990687], [2.8665, 2.8665, 32.941156], [2.866724, 3.022097, 40.885937], [2.866352, 2.861442, -0.015066], [-0.000967, -0.169756, 28.968081], [0.0, 0.0, 36.916269], [-0.000248, -0.170026, 44.894589], [2.866186, 2.69666, 28.968583], [2.8665, 2.8665, 36.916269], [2.866378, 2.704212, 44.845813], [2.829162, 5.68544, 26.983413], [2.866489, 5.732998, 34.928713], [2.866481, 5.726068, 42.881822], [-0.032679, 2.818656, 27.001909], [1.1e-05, 2.866498, 34.928713], [4.9e-05, 2.865261, 42.88261], [2.828738, -0.000734, 22.905354], [2.866163, -0.04212, 30.97405], [2.866511, 2e-06, 38.903826], [2.866485, -0.045826, 46.86787], [5.732858, 2.824499, 30.974901], [5.732989, 2.866502, 38.903826], [5.732931, 2.81578, 46.869207]]}}, "run_times": ["r²SCAN relaxation of a strained layer in the DFT code, 4 runs (20 atoms): 23 to 52 s each on 16 vCPUs (AMD EPYC, Intel Xeon).", "r²SCAN bands and permittivity of a strained layer in the DFT code, 2 runs (20 atoms): 54 to 76 s each on 16 vCPUs (AMD EPYC).", "r²SCAN, HSE06, dielectric-dependent hybrid and spin–orbit levels of a strained layer in the DFT code, 2 runs (20 atoms): 97 to 136 s each on 16 vCPUs (AMD EPYC).", "r²SCAN relaxation of the superlattice (120 atoms): 228 s on 16 vCPUs (AMD EPYC)."]}